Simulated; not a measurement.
{"series": "on hydroxylated β-Ga₂O₃(010), with 5.8 terminal OH and 5.8 bridging OH per nm²: HfL₄ binds at O–H and loses L as HL", "what_changes": "the ligand L", "about": "These values are gathered from the members' own records, and the series may have further members that aren't given here. A pair of members is compared in the methods that have both. The methods disagree on it if two put it in opposite orders, each by more than any stated margin, and it's otherwise too close to tell if one is within that margin. Signs are counted likewise. A percentage is null where the mean size is within the margin. Agreement between methods doesn't show that they're right.", "quantities": [{"quantity": "the barrier from the lowest earlier minimum on the surface to the saddle, in eV"}, {"quantity": "the largest rise on the whole way from the reactants to the products, any desorption included, in eV", "methods_and_checks": ["Plane-wave PAW DFT on slabs in the DFT code, with no zero-point terms. A learned potential proposed the structures, r²SCAN+rVV10 converged them, and any other method is a single point on those. This sort of step missed our check against measurements. Against 4 measured apparent activation energies, of silanes with silica's OH and of water with Al–CH₃, with zero-point terms added, r²SCAN+rVV10 was off by 0.27 eV on average (31% of their mean size), and too low in 2. On the same structures the error was 0.26 eV (30%) in HSE06-D3(BJ), 0.28 eV (33%) in rev-vdW-DF2, 0.48 eV (56%) in RPBE. Of 5 differences over 0.3 eV between those cases, r²SCAN+rVV10 had the right sign in 3, and was off by 0.45 eV (55%) on average. One reference was measured in supercritical CO₂, and one is our slope through two measured rates. No barrier of a metal precursor, or on a nitride, was checked. As a rough test of energies, one molecule's ligand exchanges in r²SCAN+rVV10 released this share of a whole cycle's measured heat, which includes the film's condensation: 72% for Al₂O₃. RPBE has no dispersion term, so can put a state that dispersion binds, as it does a large adsorbed molecule, far too high. The methods' agreement is therefore also counted without it."], "members": [{"member": "Cl", "note": "Its own record lists a doubt. Its largest rise ends at a product far above its lowest.", "r²SCAN+rVV10": 1.81, "HSE06-D3(BJ)": 1.81, "rev-vdW-DF2": 1.63, "RPBE": 1.56, "ωB97M-V": 1.77}, {"member": "NEtMe", "note": "Its own record lists a doubt. Its largest rise ends at a product far above its lowest.", "r²SCAN+rVV10": 0.92, "HSE06-D3(BJ)": 0.71, "rev-vdW-DF2": 0.74, "RPBE": 1.42}, {"member": "NMe₂", "note": "Other bonds changed too, so its value isn't this step's."}], "agreement": {"margin": 0.03, "all methods but RPBE": {"on_each_member's_sign": {"agree": 2, "disagree": 0}, "on_each_pair's_order": {"agree": 1, "disagree": 0}}, "all methods": {"on_each_member's_sign": {"agree": 2, "disagree": 0}, "on_each_pair's_order": {"agree": 1, "disagree": 0}}, "HSE06-D3(BJ) against r²SCAN+rVV10": {"on_each_member's_sign": {"agree": 2, "disagree": 0}, "on_each_pair's_order": {"agree": 1, "disagree": 0}, "mean_difference": -0.105, "mean_absolute_difference_as_percent_of_the_mean_size": 7.7, "mean_absolute_difference_in_changes_between_members_as_percent_of_their_mean_size": 23.6}, "rev-vdW-DF2 against r²SCAN+rVV10": {"on_each_member's_sign": {"agree": 2, "disagree": 0}, "on_each_pair's_order": {"agree": 1, "disagree": 0}, "mean_difference": -0.18, "mean_absolute_difference_as_percent_of_the_mean_size": 13.2, "mean_absolute_difference_in_changes_between_members_as_percent_of_their_mean_size": 0.0}, "RPBE against r²SCAN+rVV10": {"on_each_member's_sign": {"agree": 2, "disagree": 0}, "on_each_pair's_order": {"agree": 1, "disagree": 0}, "mean_difference": 0.125, "mean_absolute_difference_as_percent_of_the_mean_size": 27.5, "mean_absolute_difference_in_changes_between_members_as_percent_of_their_mean_size": 84.3}}}, {"quantity": "the saddle's energy from the gas, in eV"}, {"quantity": "the adsorption energy, in eV", "methods_and_checks": ["Plane-wave PAW DFT on slabs in the DFT code, with no zero-point terms. A learned potential proposed the structures, r²SCAN+rVV10 converged them, and any other method is a single point on those. This sort of step missed our check against measurements. Against 4 measured apparent activation energies, of silanes with silica's OH and of water with Al–CH₃, with zero-point terms added, r²SCAN+rVV10 was off by 0.27 eV on average (31% of their mean size), and too low in 2. On the same structures the error was 0.26 eV (30%) in HSE06-D3(BJ), 0.28 eV (33%) in rev-vdW-DF2, 0.48 eV (56%) in RPBE. Of 5 differences over 0.3 eV between those cases, r²SCAN+rVV10 had the right sign in 3, and was off by 0.45 eV (55%) on average. One reference was measured in supercritical CO₂, and one is our slope through two measured rates. No barrier of a metal precursor, or on a nitride, was checked. As a rough test of energies, one molecule's ligand exchanges in r²SCAN+rVV10 released this share of a whole cycle's measured heat, which includes the film's condensation: 72% for Al₂O₃. RPBE has no dispersion term, so can put a state that dispersion binds, as it does a large adsorbed molecule, far too high. The methods' agreement is therefore also counted without it."], "members": [{"member": "Cl", "note": "Its own record lists a doubt. Its largest rise ends at a product far above its lowest.", "r²SCAN+rVV10": -2.58, "HSE06-D3(BJ)": -2.69, "rev-vdW-DF2": -2.18, "RPBE": -0.87, "ωB97M-V": -2.67}, {"member": "NEtMe", "note": "Its own record lists a doubt. Its largest rise ends at a product far above its lowest.", "r²SCAN+rVV10": -1.76, "HSE06-D3(BJ)": -1.65, "rev-vdW-DF2": -1.41, "RPBE": 1.16}], "agreement": {"margin": 0.03, "all methods but RPBE": {"on_each_member's_sign": {"agree": 2, "disagree": 0}, "on_each_pair's_order": {"agree": 1, "disagree": 0}}, "all methods": {"on_each_member's_sign": {"agree": 1, "disagree": 1}, "on_each_pair's_order": {"agree": 1, "disagree": 0}}, "HSE06-D3(BJ) against r²SCAN+rVV10": {"on_each_member's_sign": {"agree": 2, "disagree": 0}, "on_each_pair's_order": {"agree": 1, "disagree": 0}, "mean_difference": 0.0, "mean_absolute_difference_as_percent_of_the_mean_size": 5.1, "mean_absolute_difference_in_changes_between_members_as_percent_of_their_mean_size": 26.8}, "rev-vdW-DF2 against r²SCAN+rVV10": {"on_each_member's_sign": {"agree": 2, "disagree": 0}, "on_each_pair's_order": {"agree": 1, "disagree": 0}, "mean_difference": 0.375, "mean_absolute_difference_as_percent_of_the_mean_size": 17.3, "mean_absolute_difference_in_changes_between_members_as_percent_of_their_mean_size": 6.1}, "RPBE against r²SCAN+rVV10": {"on_each_member's_sign": {"agree": 1, "disagree": 1}, "on_each_pair's_order": {"agree": 1, "disagree": 0}, "mean_difference": 2.31, "mean_absolute_difference_as_percent_of_the_mean_size": 106.7, "mean_absolute_difference_in_changes_between_members_as_percent_of_their_mean_size": 147.6}}}, {"quantity": "the reaction energy, in eV", "methods_and_checks": ["Plane-wave PAW DFT on slabs in the DFT code, with no zero-point terms. A learned potential proposed the structures, r²SCAN+rVV10 converged them, and any other method is a single point on those. This sort of step missed our check against measurements. Against 4 measured apparent activation energies, of silanes with silica's OH and of water with Al–CH₃, with zero-point terms added, r²SCAN+rVV10 was off by 0.27 eV on average (31% of their mean size), and too low in 2. On the same structures the error was 0.26 eV (30%) in HSE06-D3(BJ), 0.28 eV (33%) in rev-vdW-DF2, 0.48 eV (56%) in RPBE. Of 5 differences over 0.3 eV between those cases, r²SCAN+rVV10 had the right sign in 3, and was off by 0.45 eV (55%) on average. One reference was measured in supercritical CO₂, and one is our slope through two measured rates. No barrier of a metal precursor, or on a nitride, was checked. As a rough test of energies, one molecule's ligand exchanges in r²SCAN+rVV10 released this share of a whole cycle's measured heat, which includes the film's condensation: 72% for Al₂O₃. RPBE has no dispersion term, so can put a state that dispersion binds, as it does a large adsorbed molecule, far too high. The methods' agreement is therefore also counted without it."], "members": [{"member": "Cl", "note": "Its own record lists a doubt. Its largest rise ends at a product far above its lowest.", "r²SCAN+rVV10": -2.04, "HSE06-D3(BJ)": -2.13, "rev-vdW-DF2": -1.66, "RPBE": -0.49, "ωB97M-V": -2.28}, {"member": "NEtMe", "note": "Its own record lists a doubt. In RPBE another of its products lies lower. Its largest rise ends at a product far above its lowest.", "r²SCAN+rVV10": -2.23, "HSE06-D3(BJ)": -2.24, "rev-vdW-DF2": -1.83, "RPBE": -0.13}, {"member": "NMe₂", "note": "Its own record lists a doubt. Its largest rise ends at a product far above its lowest.", "r²SCAN+rVV10": -2.43, "HSE06-D3(BJ)": -2.35, "rev-vdW-DF2": -1.92, "RPBE": 0.13}], "agreement": {"margin": 0.03, "all methods but RPBE": {"on_each_member's_sign": {"agree": 3, "disagree": 0}, "on_each_pair's_order": {"agree": 3, "disagree": 0}}, "all methods": {"on_each_member's_sign": {"agree": 2, "disagree": 1}, "on_each_pair's_order": {"agree": 0, "disagree": 3}}, "HSE06-D3(BJ) against r²SCAN+rVV10": {"on_each_member's_sign": {"agree": 3, "disagree": 0}, "on_each_pair's_order": {"agree": 3, "disagree": 0}, "mean_difference": -0.00667, "mean_absolute_difference_as_percent_of_the_mean_size": 2.7, "mean_absolute_difference_in_changes_between_members_as_percent_of_their_mean_size": 43.6}, "rev-vdW-DF2 against r²SCAN+rVV10": {"on_each_member's_sign": {"agree": 3, "disagree": 0}, "on_each_pair's_order": {"agree": 3, "disagree": 0}, "mean_difference": 0.43, "mean_absolute_difference_as_percent_of_the_mean_size": 19.3, "mean_absolute_difference_in_changes_between_members_as_percent_of_their_mean_size": 33.3}, "RPBE against r²SCAN+rVV10": {"on_each_member's_sign": {"agree": 2, "disagree": 1}, "on_each_pair's_order": {"agree": 0, "disagree": 3}, "mean_difference": 2.07, "mean_absolute_difference_as_percent_of_the_mean_size": 92.7, "mean_absolute_difference_in_changes_between_members_as_percent_of_their_mean_size": 259.0}}}]}